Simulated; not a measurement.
{"formula": "BaSr2MnSe4", "space_group": "Cmcm", "property": "electric field gradients and quadrupole couplings", "method": {"name": "r²SCAN+rVV10", "program": "dft", "known_error": "In our tests on 74 crystals, none a known magnet or with a U, 83 quadrupole couplings lay typically 10% from the measured ones, but small ones can be far off, and in four salts with nearly degenerate d orbitals Fe's Mössbauer splittings were mostly 1.6 to 3 times too large."}, "notes": ["The gradients are for atoms at rest. Vzz is the tensor's principal value of largest size. A coupling is the size of eQVzz/h, for the isotope's tabulated quadrupole moment Q (Stone, IAEA, INDC(NDS)-0833, 2021). A site's number counts its element's sites in the structure's order.", "The gradients are those of the magnetic state, whose order, uneven filling of the orbitals or slight distortion can give a site a gradient or an asymmetry that the structure's symmetry forbids. Where it makes a site's atoms differ, the largest is given. An NQR line leaves out the hyperfine field of that order, which would split it.", "The remaining notes are on the crystal's structure and ground state.", "Without a U, the gap in r²SCAN+rVV10 of a compound with moments on an open d shell can be several times too narrow.", "r²SCAN+rVV10 can choose the wrong magnetic order, or give one to a crystal that really has none."], "caution": "Some of these results are doubtful; see the notes after them.", "structure": {"cell": {"a": 4.357, "b": 14.578, "c": 15.095}, "sites": [["Ba", "4c", 0, 0.1129, 0.25], ["Sr", "8f", 0, 0.3686, 0.0522], ["Mn", "4c", 0, 0.8424, 0.25], ["Se", "4a", 0, 0, 0], ["Se", "4c", 0, 0.4371, 0.25], ["Se", "8f", 0, 0.2688, 0.6249]], "relaxed_in": "r²SCAN+rVV10", "starting_structure": "a calculated one from the Alexandria database"}, "values": {"sites": {"Ba": {"Vzz_1e21_V_per_m2": -2.79, "asymmetry": 0.88, "isotope": "137Ba", "quadrupole_coupling_size_MHz": 15.9, "highest_NQR_line_MHz": 8.92}, "Sr": {"Vzz_1e21_V_per_m2": 2.33, "asymmetry": 0.16, "isotope": "87Sr", "quadrupole_coupling_size_MHz": 17.2, "highest_NQR_line_MHz": 2.85}, "Mn": {"Vzz_1e21_V_per_m2": -1.02, "asymmetry": 0.83, "Vzz_axis": "along c", "isotope": "55Mn", "quadrupole_coupling_size_MHz": 8.15, "highest_NQR_line_MHz": 2.22}, "Se1": {"Vzz_1e21_V_per_m2": 7.54, "asymmetry": 0.14}, "Se2": {"Vzz_1e21_V_per_m2": 9.67, "asymmetry": 0.8}, "Se3": {"Vzz_1e21_V_per_m2": 4.73, "asymmetry": 0.02}}}, "ground_state": {"method": "r²SCAN+rVV10", "program": "dft", "energy_above_hull_meV_per_atom": 39, "magnetic_order": "antiferromagnetic"}, "notes_on_the_results": {"notes": ["By Löwdin's projections, Mn's d orbitals hold 5.39 electrons, and dxy + dx²−y² − (dxz + dyz)/2 − dz² is −0.01, with z along the axis of Vzz. These counts move charge from anions to cations, so they compare only between sites with like neighbours, and to about 0.03 electron. A positive imbalance makes Vzz more positive, but uneven p orbitals, which aren't counted, often outweigh it.", "Where the asymmetry is near 1, Vzz's sign and axis say little."]}, "run_times": {"this_property": ["r²SCAN+rVV10 single point with electric field gradients (32 atoms, 48 k-points, spin-polarised): 70 s on 16 vCPUs (AMD EPYC).", "r²SCAN+rVV10 single point (32 atoms, 48 k-points, spin-polarised): 1.9 min on 16 vCPUs (AMD EPYC).", "Together these used 49 vCPU-minutes."]}}